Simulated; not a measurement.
{"formula": "FeTaO4", "space_group": "C2/m", "property": "refractive index and optical absorption", "method": {"name": "r²SCAN+U by independent particles, moved to HSE06's gap, without excitons, local fields, phonons or spin–orbit coupling", "program": "dft", "known_error": "We have no test on magnets, and in our tests on 54 other crystals with direct gaps over 1.2 eV, it missed the refractive index measured below the gap by 3% on average."}, "notes": ["In a magnet one shift for all transitions is crude, and those within an ion's own shell, which colour many such crystals, are missing. Its magnetic order, with its orbitals, has less symmetry than the given structure, and so adds to any difference between polarisations. Domains, or warmth, would average that part out.", "The onsets share the error of HSE06's gap. In our tests on 44 magnetic insulators of 3d metals, HSE06 missed the measured gap, mostly an edge of absorption, by 0.7 eV on average, and was usually too wide.", "The remaining notes are on the crystal's structure and ground state.", "In our tests on oxides, the gap in r²SCAN with a U missed measured ones by 0.5 eV on average, and was about as often too wide as too narrow.", "r²SCAN+U can choose the wrong magnetic order, or give one to a crystal that really has none."], "structure": {"cell": {"a": 12.554, "b": 3.843, "c": 6.672, "beta": 107.52}, "sites": [["Fe", "4i", 0.197, 0, 0.3061], ["Ta", "4i", 0.1042, 0, 0.7234], ["O", "4i", 0.0545, 0, 0.3687], ["O", "4i", 0.1372, 0, 0.008], ["O", "4i", 0.2563, 0, 0.6485], ["O", "4i", 0.3663, 0, 0.3]], "relaxed_in": "r²SCAN+U (U = 2.5 eV on Fe)", "starting_structure": "a calculated one from the Alexandria database"}, "values": {"refractive_index_at_long_wavelengths": 2.08, "electronic_permittivity": 4.31, "refractive_index_at_589_nm": 2.14, "refractive_index_at_589_nm_by_polarisation": {"at 5° from a": 2.1, "along b": 2.15, "nearly perpendicular to the ab plane": 2.18}, "birefringence_at_long_wavelengths": 0.072, "birefringence_at_589_nm": 0.082, "abbe_number": 21, "onset_of_direct_absorption_at_1_per_μm_eV": 3.96, "onset_above_band_gap_eV": 0.13, "onset_of_direct_absorption_at_10_per_μm_eV": 4.17, "direct_absorption_at_589_nm_per_μm": 0, "efficiency_of_an_ideal_solar_cell_0.5_μm_thick_by_direct_absorption_percent": 0.0}, "ground_state": {"method": "r²SCAN+U", "program": "dft", "energy_above_hull_meV_per_atom": 9, "magnetic_order": "antiferromagnetic"}, "notes_on_the_results": {"notes": ["Every transition is moved up by 1.04 eV, which makes the least direct gap 3.96 eV, as in HSE06. The band gap in HSE06 is 3.83 eV, and without phonons nothing is absorbed between the two.", "The transition across r²SCAN+U's least direct gap is weak: its Kane energy 2|p|²/m is 0.09 eV, as a mean over polarisations. The first transition at that point whose mean Kane energy is 1 eV or more lies 3.03 eV higher.", "Some polarisation reaches 1 per μm at 3.96 eV, and at 4.06 eV all of them do, a spread of 0.10 eV. The first polarisation lies at 15° from b and the last at 30° from a, 87° apart.", "Up to 11 eV, the mean ε₂, smoothed, has peaks of 3.9 at 5.4 eV and 5.3 at 7.4 eV.", "The remaining notes are on the crystal's structure and ground state.", "The crystal lies 9 meV per atom above another structure of this formula, one from the Materials Project in space group P2/c."]}, "run_times": {"this_property": ["HSE06 single point with band energies (24 atoms, 24 k-points, bands at 6 k-points, spin-polarised): 63 s on 16 vCPUs (AMD EPYC).", "r²SCAN+U single point with independent-particle optics, 2 runs (24 atoms, 144 k-points, spin-polarised): 65 s (1 k-point for the optics, 77 empty bands) and 41 min (108 empty bands) on 16 vCPUs (AMD EPYC).", "Together these used 12 vCPU-hours."]}}